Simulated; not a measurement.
{"formula": "AgAu7In2Bi2", "space_group": "C2/m", "property": "optical response and colour of a metal", "method": {"name": "r²SCAN", "program": "dft", "known_error": "In our tests on 21 metals, its reflectance near 633 nm missed the measured one by 4 percentage points in the median, but by 19 to 28 in copper, TiN and AuAl₂, and in an earlier test by 38 in VN."}, "notes": ["The spectrum is that of independent particles, without local fields or spin–orbit coupling. The free electrons' damping isn't calculated, but taken as 0.1 eV. The transitions between bands are smeared by 0.1 eV, and their lifetimes, which would smooth peaks and dips, are left out.", "A reflectance is a flat surface's at normal incidence, and the colour is that of its mirror reflection in daylight. They and ε are means over polarisations. The film is free-standing and has that mean ε, and the sunlight is AM1.5G. The sphere is far smaller than the wavelength, and a value for a range is a mean over photon energy.", "r²SCAN puts the filled d bands of Au too high, so any transitions from them begin too low, in a true metal by some tenths of an eV.", "The lowest plasmon is taken as the first energy at which ε₁ rises through zero with an ε₂ under 2, or under 5 if that zero is sharp. The strongest peak of energy loss can lie far higher. Over 8 eV ε₁ often grazes zero, so the plasmon can be many eV wide, and another zero could have counted. Its energy hasn't been tested against measurement."], "values": {"unscreened_plasma_energy_of_free_electrons_eV": 5.45, "least_unscreened_plasma_energy_over_polarisations_eV": 4.04, "polarisation_of_plasmon_and_onset": "in the direction in which the crystal conducts best", "lowest_plasmon_eV": 9.23, "interband_onset_eV": null, "reflectance_percent": {"450 nm": 71, "550 nm": 81, "633 nm": 82, "650 nm": 82}, "permittivity_at_633_nm": {"ε1": -23, "ε2": 14}, "interband_ε2": {"0.5 eV": 158, "0.75 eV": 91, "1 eV": 54, "1.25 eV": 39, "1.5 eV": 26, "2 eV": 13, "3 eV": 6.4, "5 eV": 4.5}, "plasmonic_quality_−ε1/ε2_at_633_nm": 1.6, "colour_CIELAB": {"L*": 92, "a*": -2, "b*": 7, "C*": 7}, "sunlight_absorbed_by_an_opaque_piece_percent": 20, "daylight_through_a_10_nm_film_percent": 28, "width_of_hyperbolic_range_eV": 0.0, "absorption_of_a_small_sphere_in_water_um2_per_um3": {"400 to 700 nm": 17, "700 to 1350 nm": 2.0}, "mean_interband_ε2_from_800_to_2500_nm": 65}, "structure": {"cell": {"a": 5.866, "b": 5.863, "c": 15.5, "beta": 93.83}, "sites": [["Ag", "2a", 0, 0, 0], ["Au", "2b", 0, 0.5, 0], ["Au", "4i", 0.3475, 0, 0.5712], ["Au", "8j", 0.2249, 0.2505, 0.8657], ["In", "4i", 0.4513, 0, 0.7441], ["Bi", "4i", 0.1377, 0, 0.3991]], "relaxed_in": "r²SCAN", "starting_structure": "a calculated one from the Alexandria database"}, "ground_state": {"method": "r²SCAN", "program": "dft", "energy_above_hull_meV_per_atom": 84, "magnetic_order": "none"}, "notes_on_the_results": {"notes": ["The free electrons' plasma energy is 5.45 eV (6.1 along a, 6.0 along b and 4.0 perpendicular to the ab plane). The plasmon is given for light polarised in the direction in which the crystal conducts best. With the transitions between bands, the lowest plasmon lies at 9.23 eV, where that polarisation's ε₁ rises through zero and ε₂, with the free electrons' part, is 1.8.", "For light polarised in the direction in which the crystal conducts best, the ε₂ of the transitions between bands is already over 1 at 0.3 eV, the lowest energy that is looked at, so no onset is given. A clear window, in which it stays under 1 just above the plasmon, is looked for only where the plasmon lies under 5 eV.", "At 633 nm, depending on the polarisation, the reflectance runs from 77 to 87%, a contrast of 10 points.", "The absorption of a small sphere of it in water has no strong, clear peak between 0.5 and 5 eV, but rises to 112 μm² per μm³ by 5 eV. The sphere's plasmon needs ε₁ near −3.5 and a small ε₂."]}, "run_times": {"this_property": ["r²SCAN single point with independent-particle optics (12 atoms, 256 k-points, 128-point k-mesh for the optics, 186 bands, k·p interpolation between the k-points): 2.0 min on 16 vCPUs (Intel Xeon)."]}}